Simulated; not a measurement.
{"formula": "Pb2TcF8", "space_group": "C2/m", "property": "altermagnetism and spin splitting", "method": {"name": "r²SCAN", "program": "dft", "known_error": "Its classing of a given order agreed with a second analysis for all 137 antiferromagnets in our tests, so it is as sure as the calculated order and structure."}, "notes": ["In the calculated order, spins are opposed in all of the Tc–Tc pairs at 4.77 Å and in none at 6.47 Å. The real crystal's pattern can be another.", "The values leave out spin–orbit coupling.", "The remaining notes are on the crystal's structure and ground state.", "r²SCAN can choose the wrong magnetic order, or give one to a crystal that really has none."], "caution": "The crystal's structure or ground state is in some doubt; see the notes after the results.", "structure": {"cell": {"a": 10.436, "b": 7.655, "c": 4.773, "beta": 108.97}, "sites": [["Pb", "4i", 0.3429, 0, 0.6547], ["Tc", "2a", 0, 0, 0], ["F", "4i", 0.12, 0, 0.7686], ["F", "4i", 0.4182, 0, 0.1849], ["F", "8j", 0.1171, 0.1793, 0.2474]], "relaxed_in": "r²SCAN", "starting_structure": "a calculated one from the Alexandria database"}, "values": {"is_altermagnet": false, "largest_spin_moment_within_a_sphere_μB": 1.7}, "ground_state": {"method": "r²SCAN", "program": "dft", "energy_above_hull_meV_per_atom": 0, "magnetic_order": "antiferromagnetic"}, "notes_on_the_results": {"notes": ["It isn't an altermagnet, since a translation takes one spin's atoms to the other's, which makes the two spins' bands the same at every k-point. None of the orders that were searched is one.", "The remaining notes are on the crystal's structure and ground state.", "Without a U, the gap in r²SCAN of a compound with moments on an open d shell can be several times too narrow."]}}